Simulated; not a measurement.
{"series": "Loss of NHMe from In(NHMe)Z2 as a radical, in the gas", "what_changes": "the ligand Z, which stays", "about": "These values are gathered from the members' own records, and the series may have further members that aren't given here. A pair of members is compared in the methods that have both. The methods disagree on it if two put it in opposite orders, each by more than any stated margin, and it's otherwise too close to tell if one is within that margin. Signs are counted likewise. A percentage is null where the mean size is within the margin. Agreement between methods doesn't show that they're right.", "quantities": [{"quantity": "the reaction's enthalpy at 298 K, in kJ/mol", "methods_and_checks": ["Single points, in Gaussian bases, on PBE0-D3(BJ) structures, with shared vibrational and spin–orbit terms. CCSD(T) is in a triple-zeta basis, with MP2's correction to quadruple zeta. A member may never have been made. The check that follows covers only the members that are marked as within it. On 36 measured main-group bond enthalpies (nearly all to H, halogens or alkyls, and none of them to Ga or In), ωB97M-V is off by a mean of 10 kJ/mol (3.1%), and passes the marks that were set beforehand."], "members": [{"member": "InH2(NHMe) (Z = H)", "ωB97M-V": 291.8, "PBE0-D3(BJ)": 278.2, "r²SCAN-D4": 269.0, "ωB97M(2)": 299.2, "CCSD(T)": 296.4}, {"member": "InMe2(NHMe) (Z = Me)", "ωB97M-V": 288.9, "PBE0-D3(BJ)": 273.6, "r²SCAN-D4": 262.8, "ωB97M(2)": 295.3, "CCSD(T)": 292.9}, {"member": "InCl2(NHMe) (Z = Cl)", "ωB97M-V": 256.5, "PBE0-D3(BJ)": 240.0, "r²SCAN-D4": 228.8, "ωB97M(2)": 263.6, "CCSD(T)": 260.2}, {"member": "In(NHMe)3 (Z = NHMe, methylamido)", "ωB97M-V": 262.4, "PBE0-D3(BJ)": 241.7, "r²SCAN-D4": 221.8, "ωB97M(2)": 267.1, "CCSD(T)": 263.5}], "agreement": {"margin": 4.0, "all methods": {"on_each_member's_sign": {"agree": 4, "disagree": 0}, "on_each_pair's_order": {"agree": 4, "disagree": 1, "too_close_to_tell": 1}}, "PBE0-D3(BJ) against ωB97M-V": {"on_each_member's_sign": {"agree": 4, "disagree": 0}, "on_each_pair's_order": {"agree": 4, "disagree": 0, "too_close_to_tell": 2}, "mean_difference": -16.5, "mean_absolute_difference_as_percent_of_the_mean_size": 6.0, "mean_absolute_difference_in_changes_between_members_as_percent_of_their_mean_size": 17.0}, "r²SCAN-D4 against ωB97M-V": {"on_each_member's_sign": {"agree": 4, "disagree": 0}, "on_each_pair's_order": {"agree": 4, "disagree": 1, "too_close_to_tell": 1}, "mean_difference": -29.3, "mean_absolute_difference_as_percent_of_the_mean_size": 10.7, "mean_absolute_difference_in_changes_between_members_as_percent_of_their_mean_size": 41.5}, "ωB97M(2) against ωB97M-V": {"on_each_member's_sign": {"agree": 4, "disagree": 0}, "on_each_pair's_order": {"agree": 4, "disagree": 0, "too_close_to_tell": 2}, "mean_difference": 6.4, "mean_absolute_difference_as_percent_of_the_mean_size": 2.3, "mean_absolute_difference_in_changes_between_members_as_percent_of_their_mean_size": 6.6}, "CCSD(T) against ωB97M-V": {"on_each_member's_sign": {"agree": 4, "disagree": 0}, "on_each_pair's_order": {"agree": 4, "disagree": 0, "too_close_to_tell": 2}, "mean_difference": 3.35, "mean_absolute_difference_as_percent_of_the_mean_size": 1.2, "mean_absolute_difference_in_changes_between_members_as_percent_of_their_mean_size": 8.2}}}, {"quantity": "the length of the bond that breaks, in Å", "methods_and_checks": ["Relaxed in PBE0-D3(BJ), in the DFT code. On 33 measured gas-phase bond lengths, PBE0-D3(BJ) is off by a mean of 0.009 Å (0.5%), and passes the marks that were set beforehand."], "members": [{"member": "InH2(NHMe) (Z = H)", "PBE0-D3(BJ)": 2.012}, {"member": "InMe2(NHMe) (Z = Me)", "PBE0-D3(BJ)": 2.027}, {"member": "InCl2(NHMe) (Z = Cl)", "PBE0-D3(BJ)": 1.987}, {"member": "In(NHMe)3 (Z = NHMe, methylamido)", "PBE0-D3(BJ)": 2.019}]}]}